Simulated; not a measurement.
{"formula": "Ti2Ta2Nb5", "space_group": "P-1", "property": "relaxed structure and formation energy", "method": {"name": "r²SCAN", "program": "dft", "known_error": "On alloys and other crystals with few anions or none in our tests, it missed measured formation enthalpies by 0.05 eV per atom and volumes by 1.5% on average. Its competing phases and elements may have used any of our builds. Put on one zero, their energies agreed within 0.13 meV per atom in nine of ten, but about one magnetic run in fifty ended in another state."}, "notes": ["A learned potential took the relaxation's first steps, and DFT finished it. No distortion of lower symmetry was looked for, except any that an order of spins or orbitals brings, so the crystal may be unstable against one.", "The values with spin–orbit coupling rest on a further run, with no atom moved. All the others leave it out.", "The hull is built from a list of measured and predicted phases of these elements, in the same method. Most of those were relaxed by a learned potential and then loosely by DFT, which in a few left the potential's cell as it was.", "In our tests the cohesive energies of 22 transition metals missed by 0.4 eV per atom on average, and a compound carries its elements' errors in proportion.", "The states at the Fermi level are averaged over about 0.1 eV.", "A label such as Nb1 counts that element's sites, in the structure's order.", "The formation energy is relative to ω-Ti (lower in r²SCAN than its usual form), bcc Ta and bcc Nb.", "Our list of phases has no other structure of this formula, so none was compared."], "structure": {"cell": {"a": 2.846, "b": 7.198, "c": 8.042, "alpha": 79.37, "beta": 89.46, "gamma": 81.97}, "sites": [["Ti", "2i", 0.2986, 0.9997, 0.6678], ["Ta", "2i", 0.4261, 0.6726, 0.2238], ["Nb", "1a", 0, 0, 0], ["Nb", "2i", 0.0943, 0.6648, 0.5573], ["Nb", "2i", 0.1964, 0.3336, 0.1128]], "relaxed_in": "r²SCAN", "before_relaxation": {"source": "a calculated one from the Alexandria database", "space_group": "P-1", "cell": {"a": 2.841, "b": 7.213, "c": 8.107, "alpha": 79.42, "beta": 89.54, "gamma": 82.02}, "sites": [["Ti", "2i", 0.3, 0.9995, 0.6663], ["Ta", "2i", 0.4286, 0.6723, 0.2238], ["Nb", "1a", 0, 0, 0], ["Nb", "2i", 0.0946, 0.6664, 0.5569], ["Nb", "2i", 0.1996, 0.3332, 0.1129]]}}, "values": {"formation_energy_eV_per_atom": 0.021, "energy_above_hull_meV_per_atom": 24, "cohesive_energy_eV_per_atom": 6.36, "band_gap_eV": 0.0, "states_at_fermi_level_per_eV_per_atom": 1.44, "unenhanced_sommerfeld_coefficient_mJ_per_K2_per_mol_of_atoms": 3.39, "density_g_per_cm3": 9.55, "volume_Å3_per_atom": 17.81, "magnetic_order": "none", "formation_energy_with_spin_orbit_eV_per_atom": 0.019, "band_gap_with_spin_orbit_eV": 0.0, "states_at_fermi_level_with_spin_orbit_per_eV_per_atom": 1.43, "dimensions_of_bonding": 3, "is_polar": false, "nearest_neighbours_Å": {"Nb–Nb": 2.77, "Ti–Nb": 2.8, "Ta–Nb": 2.82}, "neighbours": {"Ti": "8 Nb at 2.80 to 3.40 Å, 4 Ti (2 at 2.85, 1 at 2.92 and 1 at 3.20 Å) and 2 Ta at 2.87 and 3.15 Å", "Ta": "10 Nb at 2.82 to 3.30 Å, 2 Ta at 2.85 Å and 2 Ti at 2.87 and 3.15 Å", "Nb1": "4 Ti (2 at 2.80 and 2 at 3.35 Å), 4 Ta (2 at 2.82 and 2 at 3.30 Å) and 6 Nb (2 at 2.84, 2 at 2.85 and 2 at 3.32 Å)", "Nb2": "6 Nb (4 at 2.77 to 2.85 and 2 at 3.32 to 3.35 Å), 4 Ta (2 at 2.83 to 2.90 and 2 at 3.25 to 3.29 Å) and 4 Ti (2 at 2.83 to 2.85 and 2 at 3.31 to 3.40 Å)", "Nb3": "8 Nb (5 at 2.77 to 2.85 and 3 at 3.32 to 3.39 Å), 4 Ta (2 at 2.91, 1 at 3.26 and 1 at 3.29 Å) and 2 Ti at 2.91 and 3.19 Å"}, "lowest_mixture_of_other_formulas": [{"formula": "Ta3Nb13", "space_group": "Amm2", "share_of_atoms": 0.418, "formation_energy_eV_per_atom": -0.003, "structure_is_from": "Alexandria"}, {"formula": "Ta2Nb3", "space_group": "C2/m", "share_of_atoms": 0.359, "formation_energy_eV_per_atom": -0.005, "structure_is_by_analogy": true}, {"formula": "Ti", "share_of_atoms": 0.222}], "energy_above_that_mixture_meV_per_atom": 24}, "notes_on_the_results": {"notes": ["The relaxed crystal is itself among the listed phases, one from Alexandria.", "No lower state came from starting with parallel or opposed spins."]}, "run_times": {"relaxation_and_ground_state": ["The learned potential PET-MAD, first guess at the structure, which DFT may not use (9 atoms): 12 s on 4 vCPUs (AMD EPYC).", "r²SCAN single point, 2 runs (9 atoms): 15 s (208 k-points, light settings) and 45 s (72 k-points, spin-polarised) on 4 vCPUs (AMD EPYC).", "r²SCAN single point, 34 runs: from 6 s (9 atoms, 224 k-points, light settings) to 76 s (18 atoms, 270 k-points, spin-polarised) on 16 vCPUs (AMD EPYC), summing to 13 min.", "r²SCAN relaxation, 4 runs: from 27 s (9 atoms, 280 k-points, 6 steps) to 2.0 min (18 atoms, 270 k-points, spin-polarised, 5 steps) on 16 vCPUs (AMD EPYC), summing to 3.5 min.", "r²SCAN single point with band energies (9 atoms, 320 k-points, bands at 693 k-points): 23 s on 16 vCPUs (AMD EPYC).", "r²SCAN single point with density of states (9 atoms, 120 k-points, 960-point k-mesh for the density of states): 13 s on 16 vCPUs (AMD EPYC).", "r²SCAN+SOC single point with density of states (9 atoms, 120 k-points, 960-point k-mesh for the density of states): 46 s on 16 vCPUs (AMD EPYC).", "Together these used 4.9 vCPU-hours."]}}